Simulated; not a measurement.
{"formula": "KLiTiSe3", "space_group": "C2/c", "property": "effective masses", "method": {"name": "r²SCAN+rVV10 without spin–orbit coupling or phonons, as the bare bands' conductivity masses, averaged over each edge's carriers at 300 K", "program": "The DFT code and BoltzTraP2 26.3.1"}, "notes": ["A carrier's mass is the harmonic mean over directions.", "The distance to the next band is the least at one k-point, among the states within 0.1 eV of the edge."], "caution": "Some of these results are doubtful; see the notes after them.", "structure": {"cell": {"a": 6.908, "b": 13.101, "c": 6.748, "beta": 102.41}, "sites": [["K", "4e", 0, 0.2473, 0.25], ["Li", "4e", 0, 0.9283, 0.25], ["Ti", "4e", 0, 0.5569, 0.25], ["Se", "4e", 0, 0.7351, 0.25], ["Se", "8f", 0.2415, 0.4617, 0.5067]], "relaxed_in": "r²SCAN+rVV10", "starting_structure": "a calculated one, made by putting other elements into a structure from the Materials Project or the Crystallography Open Database and relaxing it with the learned potential PET-OMat"}, "values": {"electron_mass_mₑ": 2.0, "electron_masses_by_direction_mₑ": {"at 10° from [10−1]": 1.2, "at 12° from [101]": 1.6, "along b": 19}, "electron_density_of_states_mass_mₑ": 4.2, "effective_density_of_conduction_states_at_300_K_per_cm3": 2.2e+20, "conduction_bottom_at": "Γ", "distance_to_the_next_conduction_band_eV": 0.41, "hole_mass_mₑ": 0.47, "hole_masses_by_direction_mₑ": {"at 2° from c": 0.33, "at 2° from the normal to the bc plane": 0.46, "along b": 0.92}, "hole_density_of_states_mass_mₑ": 0.49, "effective_density_of_valence_states_at_300_K_per_cm3": 8.5e+18, "valence_top_at": "Γ", "distance_to_the_next_valence_band_eV": 0.42}, "ground_state": {"method": "r²SCAN+rVV10", "program": "dft", "energy_above_hull_meV_per_atom": 17, "magnetic_order": "none"}, "notes_on_the_results": {"notes": ["The gap of these bands, 0.88 eV, is well under HSE06's with spin–orbit coupling, 1.51, so their edges may be other states than the real ones, or have other shapes.", "The remaining notes are on the crystal's structure and ground state.", "At its size, the gap in r²SCAN+rVV10 is typically 20 to 40% too narrow, by our tests, and can be under half the real one."], "on_the_method": {"known_error": "These bands' gap is far from HSE06's, which our tests don't cover, and a light band's mass can then be off by a factor of two or more."}}, "run_times": {"this_property": ["r²SCAN+rVV10 single point with band energies, 6 runs (12 atoms, 90 k-points): from 8 s (bands at 63 k-points) to 19 s (bands at 286 k-points) on 16 vCPUs (AMD EPYC), summing to 87 s.", "BoltzTraP2, band interpolation and Boltzmann transport (12 atoms, 3 bands, 641 irreducible k-points): 31 s on 4 vCPUs (Intel Xeon).", "Together these used 25 vCPU-minutes."]}}